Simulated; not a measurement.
{"step": "HCHO* → HCO* + H*", "covered_by": "Cl*, 8 in the cell, or 7.8 a nm²", "face": "Ir(111)", "about": "Part of a network of reactions for the thermal atomic layer deposition of Ir on itself. The slab was cut from the crystal at rev-vdW-DF2's lattice (a = 3.859 Å), and is 11.1 Å thick, with its lowest 67% of atoms held. In rev-vdW-DF2's tests of this slab with Cl, CO and an adatom, a finer k-mesh than the energies' moved an energy of adsorption by up to 0.02 eV (1.0%), a wider cell (where the site was the same) by 0.05 eV (2.3%), and more held layers by 0.06 eV (2.9%), where the percentages are of those energies' mean size.", "method": "Plane-wave PAW DFT in our DFT code. rev-vdW-DF2 made the structures and vibrations, from starts that learned potentials proposed, and r²SCAN+rVV10, optB88-vdW and RPBE are single points on those structures. optB88-vdW is close kin to rev-vdW-DF2, so their agreement shows little. RPBE has no dispersion, so it binds large fragments too weakly, to the slab and to each other. A star marks what is adsorbed. Energies are electronic, with no zero-point energy unless they say so. PET-MAD ran with D3 dispersion. The slab is Ir96, with its lowest 64 atoms held, in a cell of 1.03 nm² by 27.5 Å, with a dipole correction. Its k-mesh is 2×2 shifted for structures and 3×3 shifted for energies, which are extrapolated from a Gaussian smearing of 0.2 eV. Each energy had a search for lower electronic states. rev-vdW-DF2's also tested for a magnet, and the other methods have spin only where it found one. In a bond or a structure the slab's atoms are marked (s) and the layer's (l), and z is from the slab's highest atom under the layer alone. Atoms count as bonded within 1.22 times the sum of their covalent radii plus 0.1 Å, and hollows of different stacking aren't told apart. Wavenumbers are with the slab held still, so by the reduced mass the stretch of a bond to one of its atoms is too low, by up to about half where that atom is much the lighter. The layer is held still too, so the stretch of a heavy atom's bond to one of its light atoms can be several times too low. The layer's copies are spectators, and whatever the equation names is added to them. Every structure has that same count, which stay whole on the slab but are arranged anew, and its energy is taken against the layer alone, as its own search arranged it, which needn't be the lowest way. What is added can squeeze the spectators into the rest of a small cell, which can cost more than on a wide face at this coverage. Only a metal atom that is added, bare or in a complex, may bond to spectators, and not if one of its ligands is their like. Any other bond to one counts as another species, and so as another step. Whether such a layer would form, or last at a process's temperature, isn't tested here. Each reactant and product is at its lowest found, in a cell of its own with the whole layer.", "the_layer_alone_in_rev-vdW-DF2": {"copies_by_their_bonds": {"Cl to 1 Ir": 4, "Cl to 3 Ir": 4}}, "search": "The learned potential PET-MAD began 18 scans and 40 guesses with the bonds half made, tried tops in 64 further arrangements of the spectators, and refined the lowest. DFT tried 3 of its lowest paths, and a lower one may exist. Moves between sites, of the spectators too, are taken to be faster than the step.", "known_errors": ["Against 15 barriers of small molecules on Ru, Rh, Ir and NiAl, derived from measurements (three are those of functionals that match molecular beams, one of them RPBE), the mean absolute error was 0.41 eV (46% of the mean size) in rev-vdW-DF2, 0.50 (55%) in r²SCAN+rVV10, 0.35 (39%) in optB88-vdW and 0.16 (18%) in RPBE. On average rev-vdW-DF2 put the 7 from the gas 0.56 eV (77%) too low, the 5 splittings on the surface 0.29 eV (31%) too low and the 3 recombinations 0.28 eV (22%) too high. In rev-vdW-DF2, 29 differences between them of over 0.2 eV (0.87 on average) were 58% off, and 86% had the right sign. So rev-vdW-DF2 missed our pass mark (0.2 eV and 25%, with differences under 50% off and 85% right in sign). RPBE met it. Trends between faces are barely tested. No measured case had a halogen, a precursor or a large ligand, or was on Mo or a silicide.", "That check is of clean faces. Among spectators only two values were checked, water's binding among O on Ru and CO's barrier to burning among O on Rh (with 0.44 of a layer, against the measured 0.5), and the mean absolute error was 0.18 eV (20% of the mean size) in rev-vdW-DF2, 0.33 (37%) in r²SCAN+rVV10, 0.18 (21%) in optB88-vdW and 0.27 (30%) in RPBE. These are too few for a pass.", "A lower arrangement may exist. A fragment that is no step's reactant has seldom had such a start.", "Of 161 random states and tops on covered faces, a search twice as long from another seed found one lower by over 0.1 eV for 29 (18%), by 1.12 eV at most, and only a higher one for 25. It found one for 1 of the 2 that had none.", "In 14 random cases with no spin in the narrower cells, VASP's r²SCAN+rVV10 gave the saddles' heights over their two ends within 0.008 eV of this program's on average (1.0% of their mean size), and 0.04 eV at worst."], "outcome": "The top is a saddle that was converged on DFT's forces, with a negative curvature along its mode. DFT relaxations from its two sides gave the structures before and after it. Those could stop at 0.05 eV/Å, so either may be a shelf and no true minimum.", "top_above_the_reactants_eV": {"covered": {"rev-vdW-DF2": 0.35, "r²SCAN+rVV10": 0.38, "optB88-vdW": 0.41, "RPBE": 0.43, "range": "0.08 eV, 20% of their mean size (0.06 eV without RPBE)"}, "clean": {"rev-vdW-DF2": 0.18, "r²SCAN+rVV10": 0.21, "optB88-vdW": 0.2, "RPBE": 0.14}}, "top_above_the_free_molecule_eV": {"covered": {"rev-vdW-DF2": -0.01, "r²SCAN+rVV10": -0.17, "optB88-vdW": 0.02, "RPBE": 1.04, "range": "1.21 eV, 390% of their mean size (0.19 eV without RPBE)", "signs": "differ, but only by RPBE's"}, "clean": {"rev-vdW-DF2": -0.89, "r²SCAN+rVV10": -1.12, "optB88-vdW": -0.83, "RPBE": -0.12}}, "top_above_the_products_eV": {"covered": {"rev-vdW-DF2": 0.61, "r²SCAN+rVV10": 0.59, "optB88-vdW": 0.68, "RPBE": 0.74, "range": "0.15 eV, 23% of their mean size (0.09 eV without RPBE)"}, "clean": {"rev-vdW-DF2": 0.81, "r²SCAN+rVV10": 0.92, "optB88-vdW": 0.81, "RPBE": 0.83}}, "reaction_energy_eV": {"covered": {"rev-vdW-DF2": -0.27, "r²SCAN+rVV10": -0.21, "optB88-vdW": -0.27, "RPBE": -0.31, "range": "0.10 eV, 38% of their mean size (0.06 eV without RPBE)", "signs": "agree"}, "clean": {"rev-vdW-DF2": -0.62, "r²SCAN+rVV10": -0.71, "optB88-vdW": -0.61, "RPBE": -0.69}}, "rise_of_the_top_from_the_clean_face_eV": {"rev-vdW-DF2": 0.88, "r²SCAN+rVV10": 0.95, "optB88-vdW": 0.85, "RPBE": 1.16, "range": "0.31 eV, 32% of their mean size (0.10 eV without RPBE)", "signs": "agree"}, "rates": {"about": "By transition-state theory, at kT/h over the highest in free energy of the top and the two sides, with no tunnelling, diffusion or count of equivalent paths. Where two fragments meet, a constant is per site, and is to be multiplied by both coverages. The adsorbate's atoms vibrate harmonically on a rigid slab, with imaginary modes and those under 50 cm⁻¹ raised to that, which understates the entropy of what is loosely bound. They leave out the layer's own vibrations and the entropy of its arrangements.", "°C": [200, 300, 400], "forward": {"rev-vdW-DF2_zero_point_change_to_the_top_eV": -0.13, "rev-vdW-DF2_prefactor_over_the_top_at_300_°C_per_s": "3.4e+12", "log10_rate_constant_per_s": {"rev-vdW-DF2": [10.2, 10.6, 10.9], "r²SCAN+rVV10": [9.8, 10.3, 10.7], "optB88-vdW": [9.5, 10.0, 10.4], "RPBE": [9.3, 9.9, 10.3], "range": [0.9, 0.7, 0.6], "range_without_RPBE": [0.7, 0.6, 0.5]}}, "backward": {"rev-vdW-DF2_zero_point_change_to_the_top_eV": 0.02, "rev-vdW-DF2_prefactor_over_the_top_at_300_°C_per_s": "1.4e+12", "log10_rate_constant_per_s": {"rev-vdW-DF2": [5.5, 6.6, 7.4], "r²SCAN+rVV10": [5.8, 6.9, 7.6], "optB88-vdW": [4.8, 6.0, 6.9], "RPBE": [4.1, 5.5, 6.4], "range": [1.7, 1.4, 1.2], "range_without_RPBE": [1.0, 0.9, 0.7]}}, "from_the_gas": {"about": "Of an ideal gas that is trapped at every collision, and then either leaves or takes this step, on 15 sites a nm². It assumes a free way to where the path begins, which may be a ready hole in the layer, so the real chance may be orders of magnitude lower.", "collisions_per_site_and_s_at_10_Pa": [15000.0, 13000.0, 12000.0], "log10_chance_per_collision_if_the_way_in_is_free": {"rev-vdW-DF2": [-4.2, -4.2, -4.1], "r²SCAN+rVV10": [-2.6, -2.8, -3.0], "optB88-vdW": [-4.5, -4.4, -4.3], "RPBE": [-15.4, -13.4, -12.0], "range": [12.8, 10.6, 9.0], "range_without_RPBE": [1.9, 1.6, 1.3]}}}, "in_rev-vdW-DF2": {"apart": {"HCHO*": "O to 1 Ir", "HCO*": "C to 1 Ir", "H*": "H to 1 Ir"}, "along_the_path": {"before": {"eV_against_the_top_on_the_structures_mesh": -0.24, "parting_C1–H2_Å": 1.11, "bonded": "C to 1 Ir; O to 1 Ir"}, "top": {"eV_against_the_top_on_the_structures_mesh": 0.0, "parting_C1–H2_Å": 1.24, "bonded": "C to 1 Ir; H to 1 Ir; O to 1 Ir"}, "after": {"eV_against_the_top_on_the_structures_mesh": -0.37, "parting_C1–H2_Å": 2.46, "bonded": "C to 1 Ir; H to 3 Ir; O to 1 Ir"}}, "at_the_top": {"bonds_to_the_slab_Å": {"C1–Ir(s)": [2.08], "H2–Ir(s)": [1.83], "O4–Ir(s)": [2.1]}, "own_bonds_Å": {"C1–H2": 1.24, "C1–H3": 1.1, "C1–O4": 1.29}, "bader_charge_e": -0.18, "bader_charges_e": {"C1": 0.58, "H2": 0.1, "H3": 0.12, "O4": -0.98}, "work_function_eV": {"the_layer_alone": 6.01, "with_it": 5.87}, "wavenumbers_cm-1": "154i 171 241 339 364 563 890 1036 1226 1380 1808 2961", "to_the_nearest_spectators_Å": ["H2–Cl(l) 2.33", "H3–Cl(l) 2.96", "O4–Cl(l) 3.05"], "structure_Å": "C1 0.00 0.00 1.92; H2 -1.22 -0.10 1.75; H3 0.29 -0.71 2.72; O4 0.50 1.19 1.95; Ir(s) -0.72 -0.55 0.05; Ir(s) 0.62 1.80 -0.06; Cl(l) -3.49 -0.10 2.31; Cl(l) 1.98 -3.03 2.00; Cl(l) 2.03 3.80 2.28"}}, "notes": ["On the clean face, the saddle's mode hardly changes the reacting C–H distance, so it's mainly another motion, such as a turn, a slide or an approach to the slab.", "In RPBE the reactant lies above the free molecule at this structure, so barriers and rates from that state mean little there."], "doubts": ["The barrier to getting through the layer from the gas has no estimate here, and may be what limits this step.", "Some of these results are doubtful; see the notes after them."], "notes_on_the_results": {"doubts": ["In rev-vdW-DF2 1 of 5 starts of HCHO* didn't stay as they were. The lowest of those bonded to a spectator, or changed or pushed off one, 0.03 eV below the given state, which may be short-lived.", "In rev-vdW-DF2 1 of 3 starts of HCHO* on the clean face didn't stay as they were. The lowest of those became HCO* + H*, 0.55 eV below the given state, which may be short-lived."]}, "run_times": ["a search for a fragment's layers with the learned potential PET-MAD (112 atoms): 2,053 s on 16 vCPUs (AMD EPYC).", "anneals by molecular dynamics, and relaxations with a learned potential, and not DFT (104 atoms): 101 s on one shared H100.", "relaxations with a learned potential, and not DFT (104 atoms): 1 s on one shared H100.", "rev-vdW-DF2 relaxation of a slab in our DFT code, 5 runs (104 atoms): 65 to 184 s each on 16 vCPUs (AMD EPYC).", "rev-vdW-DF2 single point on a slab in our DFT code, with a search for lower electronic states, 3 runs (104 to 108 atoms): 75 to 788 s each on 16 vCPUs (AMD EPYC, Intel Xeon).", "a search for a fragment's poses with the learned potential PET-MAD (100 atoms): 155 s on 16 vCPUs (AMD EPYC).", "a search for a step's saddles with the learned potential PET-MAD, 2 runs (100 to 108 atoms): 637 to 1,515 s each on 16 vCPUs (AMD EPYC).", "a search for a fragment's poses among spectators with the learned potential PET-MAD (108 atoms): 569 s on 16 vCPUs (Intel Xeon).", "rev-vdW-DF2 search for a saddle and its ends in our DFT code, with the learned potential PET-MAD choosing the steps (108 atoms): 2,505 s on 16 vCPUs (Intel Xeon).", "r²SCAN+rVV10 single point on a slab in our DFT code, with a search for lower electronic states, 2 runs (104 to 108 atoms): 242 s each on 16 vCPUs (AMD EPYC).", "optB88-vdW single point on a slab in our DFT code, with a search for lower electronic states, 2 runs (104 to 108 atoms): 56 to 107 s each on 16 vCPUs (AMD EPYC).", "RPBE single point on a slab in our DFT code, with a search for lower electronic states, 2 runs (104 to 108 atoms): 60 to 114 s each on 16 vCPUs (AMD EPYC).", "rev-vdW-DF2 force constants of an adsorbate by finite differences in our DFT code (108 atoms): 830 s on 16 vCPUs (Intel Xeon)."]}